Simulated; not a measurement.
{"formula": "YIrZn", "space_group": "Pnma", "property": "relaxed structure and formation energy", "method": {"name": "r²SCAN", "program": "our DFT code", "known_error": "On alloys and other crystals with few anions or none in our tests, it missed measured formation enthalpies by 0.05 eV per atom and volumes by 1.5% on average. Its competing phases and elements may have used any of our builds. Put on one zero, their energies agreed within 0.13 meV per atom in nine of ten, but about one magnetic run in fifty ended in another state."}, "notes": ["A learned potential took the relaxation's first steps, and DFT finished it. No distortion of lower symmetry was looked for, except any that an order of spins or orbitals brings, so the crystal may be unstable against one.", "The values with spin–orbit coupling rest on a further run, with no atom moved. All the others leave it out. In our tests on six compounds, our DFT code and VASP differed by 0.01 eV per atom on average in the coupling's effect on the formation energy.", "The hull is built from a list of measured and predicted phases of these elements, in the same method. Most of those were relaxed by a learned potential and then loosely by DFT, which in a few left the potential's cell as it was.", "In our tests the cohesive energies of 22 transition metals missed by 0.4 eV per atom on average, and a compound carries its elements' errors in proportion.", "The states at the Fermi level are averaged over about 0.1 eV.", "The formation energy is relative to hcp Y (ferromagnetic in r²SCAN, unlike the real metal; the moments lower that metal by about 40 meV per Y atom), fcc Ir and hcp Zn.", "Our list of phases has no other structure of this formula, so none was compared."], "structure": {"cell": {"a": 6.904, "b": 4.115, "c": 7.949}, "sites": [["Y", "4c", 0.0285, 0.25, 0.1853], ["Ir", "4c", 0.2648, 0.25, 0.8827], ["Zn", "4c", 0.1465, 0.25, 0.5679]], "relaxed_in": "r²SCAN", "before_relaxation": {"source": "a guess, made by putting other elements into another crystal's structure, and relaxing or resizing it with learned potentials", "space_group": "Pnma", "cell": {"a": 6.914, "b": 4.087, "c": 8.006}, "sites": [["Y", "4c", 0.036, 0.25, 0.183], ["Ir", "4c", 0.2587, 0.25, 0.8798], ["Zn", "4c", 0.1375, 0.25, 0.5641]]}}, "values": {"formation_energy_eV_per_atom": -0.751, "energy_above_hull_meV_per_atom": 0, "cohesive_energy_eV_per_atom": 4.99, "band_gap_eV": 0.0, "states_at_fermi_level_per_eV_per_atom": 0.47, "unenhanced_sommerfeld_coefficient_mJ_per_K2_per_mol_of_atoms": 1.1, "density_g_per_cm3": 10.19, "volume_Å3_per_atom": 18.82, "magnetic_order": "none", "formation_energy_with_spin_orbit_eV_per_atom": -0.728, "band_gap_with_spin_orbit_eV": 0.0, "states_at_fermi_level_with_spin_orbit_per_eV_per_atom": 0.48, "dimensions_of_bonding": 3, "is_polar": false, "nearest_neighbours_Å": {"Ir–Zn": 2.6, "Y–Ir": 2.91}, "neighbours": {"Y": "5 Ir (1 at 2.91, 2 at 2.94 and 2 at 2.96 Å), 6 Zn at 3.09 to 3.32 Å and 4 Y (2 at 3.60 and 2 at 3.61 Å)", "Ir": "4 Zn (2 at 2.60, 1 at 2.63 and 1 at 2.66 Å) and 5 Y (1 at 2.91, 2 at 2.94 and 2 at 2.96 Å)", "Zn": "4 Ir (2 at 2.60, 1 at 2.63 and 1 at 2.66 Å), 2 Zn at 3.08 Å and 6 Y at 3.09 to 3.32 Å"}, "lowest_mixture_of_other_formulas": [{"formula": "Y2Ir2Zn", "space_group": "Immm", "share_of_atoms": 0.714, "formation_energy_eV_per_atom": -0.843, "structure_is_from": "OQMD"}, {"formula": "YIrZn4", "space_group": "F-43m", "share_of_atoms": 0.286, "formation_energy_eV_per_atom": -0.487, "structure_is_from": "Alexandria"}], "energy_above_that_mixture_meV_per_atom": -10}, "notes_on_the_results": {"notes": ["The relaxed crystal is itself among the listed phases, one built by analogy with a form of YRhZn.", "No lower state came from starting with parallel or opposed spins."]}, "run_times": {"relaxation_and_ground_state": ["The learned potential PET-MAD, first guess at the structure, which DFT may not use (12 atoms): 12 s on 4 vCPUs (AMD EPYC).", "Our DFT code, r²SCAN single point, 7 runs (12 atoms): from 12 s (144 k-points, light settings) to 37 s (144 k-points, spin-polarised, light settings) on 4 vCPUs (AMD EPYC), summing to 2.9 min.", "Our DFT code, r²SCAN single point, 4 runs: from 10 s (12 atoms, 400 k-points) to 19 s (24 atoms, 72 k-points, spin-polarised, light settings) on 16 vCPUs (AMD EPYC), summing to 58 s.", "Our DFT code, r²SCAN relaxation (12 atoms, 168 k-points, 6 steps): 14 s on 16 vCPUs (AMD EPYC).", "Our DFT code, r²SCAN single point with band energies (12 atoms, 224 k-points, bands at 184 k-points): 10 s on 16 vCPUs (AMD EPYC).", "Our DFT code, r²SCAN single point with density of states (12 atoms, 108 k-points, 864-point k-mesh for the density of states): 9 s on 16 vCPUs (AMD EPYC).", "Our DFT code, r²SCAN+SOC single point with density of states (12 atoms, 108 k-points, 864-point k-mesh for the density of states): 39 s on 16 vCPUs (AMD EPYC).", "Together these used 47 vCPU-minutes."]}}